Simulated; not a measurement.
{"formula": "YSc6Zr", "space_group": "P-6m2", "property": "surface energy and work function", "of": {"face": "(1 0 -1 1)", "terminations": ["ScZr, with YSc at 0.64 Å beneath it as cut", "2 Sc, with 2 Sc at 0.66 Å and YSc at 1.95 Å beneath it as cut"]}, "method": {"name": "r²SCAN on a slab", "program": "dft", "known_error": "In our r²SCAN tests on four faces of Fe and Ni, work functions were 0.25 to 1.0 eV too low, and Fe's mean surface energy matched measurement; other magnets' are untested."}, "notes": ["The slab was started in the crystal's magnetic order, and no other was tried at the face.", "The surface stress is rough: in our test on one face of a metal, it went from 0.8 to 1.9 N/m with the mesh and the thickness.", "The moments are sizes, for each element's outermost atoms, however deep those lie. Each is within a sphere whose radius is about 0.4 of its atom's shortest bond, so a change in that bond at the face changes the value by that alone.", "The slab's two sides differ, so its energy and stress are their means, and any pair of numbers is in the order of the terminations.", "The slab is bare and stoichiometric. A learned potential (PET-OMat) chose its cut and starting positions, from which r²SCAN relaxed it, with its middle held. A reconstruction may have been missed, and no other thickness was tried.", "The remaining notes are on the crystal's structure and ground state.", "r²SCAN can give a metal moments that are too large, or that the real one lacks, and can choose the wrong order."], "caution": "Some of these results are doubtful; see the notes after them.", "values": {"mean_surface_energy_J_per_m2": 1.32, "work_function_eV": [3.19, 3.21], "mean_tensile_surface_stress_averaged_over_directions_N_per_m": 0.8, "outer_atoms_move_out_from_slab_middle_A": [{"Zr": -0.36, "Sc": -0.19}, {"Sc": -0.22}], "moment_within_spheres_of_topmost_atoms_μB": [{"Zr": 0.89, "Sc": 0.26}, {"Zr": 0.05, "Sc": 0.38}], "their_moment_within_spheres_in_the_crystal_μB": [{"Zr": 0.59, "Sc": 0.32}, {"Zr": 0.59, "Sc": 0.34}]}, "structure": {"cell": {"a": 6.666, "c": 5.319}, "sites": [["Y", "1a", 0, 0, 0], ["Sc", "3j", 0.4988, 0.5012, 0], ["Sc", "3k", 0.8296, 0.1704, 0.5], ["Zr", "1d", "1/3", "2/3", 0.5]], "relaxed_in": "r²SCAN", "starting_structure": "a calculated one from the Alexandria database", "slab": {"atoms": 24, "thickness_A": 11.7, "surface_cell": {"a": 6.67, "b": 8.53, "gamma": 67.0}}}, "ground_state": {"method": "r²SCAN", "program": "dft", "energy_above_hull_meV_per_atom": 41, "magnetic_order": "ferromagnetic"}, "notes_on_the_results": {"notes": ["The final run, on a finer mesh than the relaxation's, leaves forces of up to 0.13 eV/Å, so the moves are rough.", "The cut breaks 19.1 Sc–Sc (3.27 to 3.41 Å), 9.6 Sc–Zr (3.27 to 3.33 Å) and 9.6 Y–Sc (3.31 to 3.33 Å) bonds per nm², for the two new faces together.", "Another cut of this face gives 1.34 J/m², as the mean of its two sides."]}, "run_times": {"this_property": ["The learned potential PET-OMat, first guess at the structure, which DFT may not use (8 atoms): 10 s on 4 vCPUs (AMD EPYC).", "The learned potential PET-OMat, screening and relaxations of candidate slabs, 3 runs (at most 96 atoms): from 37 s (1 face) to 2.1 min (12 faces) on 16 vCPUs, summing to 3.4 min.", "r²SCAN relaxation in a fixed cell, 5 runs (spin-polarised, cell with vacuum): from 85 s (16 atoms, 36 k-points, 6 steps) to 10 min (24 atoms, 36 k-points, 6 steps) on 16 vCPUs, summing to 26 min.", "r²SCAN single point, 8 runs (spin-polarised): from 24 s (8 atoms, 1,053 k-points) to 14 min (24 atoms, 81 k-points, cell with vacuum) on 16 vCPUs (Intel Xeon), summing to 37 min.", "Together these used 18 vCPU-hours.", "These runs were for 5 cuts of its faces together."]}}